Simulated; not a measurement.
{"material": "amorphous Ga₂Si₂O₇ on InGaAs₂", "family": "amorphous insulators on silicon, germanium and other cubic channels", "design": {"channel": "InGaAs2", "host": "Si", "guest": "Ga", "share": 0.5, "nitrogen": 0}, "what": "one cell of amorphous Ga₂Si₂O₇", "formula": "Ga22O77Si22", "method": "Quenched from the melt with the learned potential PET-MAD, which also gave the vibrations, and relaxed with its cell in r²SCAN (our DFT code). The gap with vibrations is from one snapshot, so its difference from the gap at rest is noisy. A gap is at Γ. It passes over one filled level for every 20 anions, and up to as many empty ones that are spread over fewer than ten atoms. The optical permittivity is from r²SCAN in VASP.", "check_against_measurements": {"summary": "This method failed its check, against internal photoemission from one group on 12 channels and photoemission from seven groups on silicon. Between channels, a change in the insulator's conduction edge over the channel's valence edge was 0.68 eV off (root mean square), where 0.5 was allowed and predicting no change gives 0.70. A change of insulator was 0.69 eV off for electrons, against 0.64, and 0.87 for holes, against 0.92. Without silica, both were about twice as far off as predicting no change. Against internal photoemission, the conduction edges of insulators other than silica lay 0.5 eV too low on silicon, on average, and 0.5 eV too high on germanium. Barriers for holes were 0.7 eV too high on average, and Al₂O₃'s and HfO₂'s on silicon 0.9 to 2.3 eV too high. Nine of the alloy channels weren't compared, SiGe among them. The channel's gap, which the barrier for electrons subtracts, is unchecked, as are the density, the permittivity and the bonds.", "properties": {}}, "caveats": ["By our own rule, a cell is partly crystallised if its cations' strongest Bragg peak is over half a perfect crystal's. Glassy ones have 0.15 to 0.4 of it, and some lie between.", "The hybrid's gaps of these glasses can miss those of real films by about 2 eV either way. Silica's is 9.9 eV against a measured 8.9 (Afanas'ev and Stesmans, 2000)."], "quench_ps": 14.4, "partly_crystallised": false, "density_g_cm3": 3.261, "optical_permittivity_zz": 2.529, "gap_ev": {"r2scan": 3.544, "hse06": 4.736, "dielectric_dependent_pbe0": 7.005, "dielectric_dependent_pbe0_with_vibrations": 6.545}, "cations": {"Ga": {"anions_around": 4.136, "median_bond_angstrom": 1.873}, "Si": {"anions_around": 4.0, "median_bond_angstrom": 1.618}}, "largest_force_left_ev_angstrom": 0.053, "structure_from_learned_potential": {"lattice_angstrom": [[12.028, 0.0, 0.0], [0.0, 12.028, 0.0], [0.0, 0.0, 12.028]], "sites_fractional": [["O", 0.1867, 0.2767, 0.3226], ["O", 0.3012, 0.8842, 0.8908], ["O", 0.4412, 0.3413, 0.1404], ["O", 0.561, 0.5275, 0.6743], ["Ga", 0.4075, 0.2079, 0.0943], ["O", 0.1515, 0.5607, 0.9568], ["Ga", 0.3316, 0.2973, 0.8588], ["O", 0.0322, 0.1766, 0.8068], ["Ga", 0.6825, 0.4365, 0.7469], ["O", 0.2676, 0.146, 0.1468], ["O", 0.4048, 0.1906, 0.9411], ["O", 0.9657, 0.5627, 0.8408], ["Si", 0.9702, 0.8183, 0.9367], ["O", 0.1914, 0.0706, 0.9075], ["Ga", 0.6835, 0.2918, 0.3098], ["O", 0.844, 0.7437, 0.4089], ["Ga", 0.375, 0.6792, 0.4431], ["Ga", 0.6829, 0.1118, 0.1149], ["Ga", 0.614, 0.8252, 0.046], ["Ga", 0.9293, 0.8547, 0.4618], ["Si", 0.8265, 0.0081, 0.9765], ["O", 0.9691, 0.0182, 0.4474], ["Si", 0.9128, 0.13, 0.7716], ["Si", 0.931, 0.3979, 0.3811], ["O", 0.0237, 0.3329, 0.4539], ["Ga", 0.8837, 0.2195, 0.1789], ["Si", 0.4683, 0.8731, 0.2658], ["O", 0.8739, 0.4921, 0.4541], ["Ga", 0.2905, 0.223, 0.6028], ["O", 0.0113, 0.3021, 0.1306], ["O", 0.6226, 0.1575, 0.3465], ["Si", 0.4491, 0.8268, 0.615], ["O", 0.9641, 0.5036, 0.0576], ["O", 0.995, 0.708, 0.0065], ["O", 0.6263, 0.704, 0.9623], ["O", 0.0021, 0.1265, 0.2229], ["Si", 0.153, 0.1188, 0.7884], ["Ga", 0.1795, 0.7561, 0.5743], ["O", 0.4283, 0.1796, 0.5858], ["O", 0.7044, 0.5992, 0.5307], ["O", 0.5111, 0.9193, 0.9453], ["O", 0.4463, 0.8123, 0.7493], ["Si", 0.029, 0.4369, 0.1526], ["Si", 0.1967, 0.9421, 0.95], ["O", 0.6399, 0.6123, 0.309], ["O", 0.4653, 0.5576, 0.4451], ["O", 0.8178, 0.2232, 0.7776], ["O", 0.1601, 0.1665, 0.5215], ["O", 0.3454, 0.5237, 0.0534], ["O", 0.7459, 0.7821, 0.1727], ["O", 0.4451, 0.0296, 0.7882], ["Ga", 0.784, 0.0132, 0.5938], ["Si", 0.4243, 0.9031, 0.8431], ["O", 0.6852, 0.7138, 0.713], ["O", 0.8473, 0.873, 0.6033], ["O", 0.6666, 0.0933, 0.6725], ["O", 0.5077, 0.9392, 0.5768], ["O", 0.1486, 0.0252, 0.6933], ["O", 0.4733, 0.5784, 0.8583], ["O", 0.7313, 0.2518, 0.1654], ["Si", 0.6643, 0.0307, 0.3486], ["Si", 0.5885, 0.5791, 0.9353], ["O", 0.3838, 0.9732, 0.2236], ["O", 0.619, 0.3002, 0.7409], ["Si", 0.5447, 0.5241, 0.3417], ["O", 0.5598, 0.507, 0.0467], ["Ga", 0.0355, 0.5899, 0.7096], ["O", 0.7402, 0.0023, 0.4529], ["O", 0.2457, 0.3537, 0.5222], ["O", 0.2431, 0.2166, 0.7527], ["O", 0.6513, 0.1363, 0.8887], ["O", 0.4032, 0.7865, 0.3423], ["O", 0.344, 0.5661, 0.6673], ["O", 0.7066, 0.9606, 0.0199], ["O", 0.6033, 0.4038, 0.3588], ["O", 0.8886, 0.8013, 0.8351], ["Ga", 0.83, 0.7569, 0.7042], ["Si", 0.6864, 0.1922, 0.7721], ["Ga", 0.0334, 0.0051, 0.3097], ["Si", 0.0174, 0.5825, 0.96], ["O", 0.5328, 0.1106, 0.0891], ["O", 0.1619, 0.4488, 0.142], ["O", 0.5176, 0.816, 0.1576], ["Ga", 0.7428, 0.7118, 0.3082], ["Si", 0.8212, 0.5409, 0.5667], ["O", 0.9079, 0.9084, 0.0288], ["Ga", 0.5047, 0.0697, 0.6465], ["O", 0.2376, 0.3541, 0.9606], ["O", 0.0994, 0.4759, 0.6392], ["Ga", 0.8404, 0.8956, 0.1841], ["O", 0.7983, 0.4432, 0.6535], ["O", 0.8682, 0.0284, 0.8515], ["O", 0.9855, 0.4634, 0.2758], ["Ga", 0.068, 0.0236, 0.5652], ["Si", 0.2624, 0.0103, 0.1894], ["O", 0.2105, 0.9435, 0.084], ["Ga", 0.2318, 0.5086, 0.5813], ["O", 0.4567, 0.5277, 0.2393], ["O", 0.4063, 0.3857, 0.7664], ["Si", 0.4523, 0.4736, 0.1188], ["O", 0.0813, 0.8631, 0.5166], ["O", 0.5225, 0.7234, 0.567], ["O", 0.9007, 0.6367, 0.6276], ["O", 0.5677, 0.939, 0.3331], ["Si", 0.4375, 0.5143, 0.7455], ["O", 0.9172, 0.0816, 0.6453], ["O", 0.7471, 0.021, 0.2335], ["O", 0.2296, 0.6315, 0.4816], ["Ga", 0.1308, 0.214, 0.2004], ["O", 0.0848, 0.8821, 0.9106], ["Si", 0.1483, 0.2848, 0.4494], ["Ga", 0.5178, 0.0804, 0.9309], ["O", 0.3286, 0.8042, 0.5595], ["O", 0.1816, 0.0124, 0.2944], ["O", 0.959, 0.8815, 0.2718], ["Si", 0.2272, 0.472, 0.0237], ["O", 0.8379, 0.1187, 0.052], ["O", 0.6864, 0.5106, 0.8743], ["O", 0.8454, 0.3044, 0.3296], ["O", 0.1192, 0.7138, 0.7022], ["Si", 0.6171, 0.6447, 0.6215]]}, "structure_after_r2scan": {"lattice_angstrom": [[11.695, -0.262, 0.181], [-0.262, 11.886, -0.165], [0.181, -0.165, 12.408]], "sites_fractional": [["O", 0.1947, 0.2765, 0.3372], ["O", 0.285, 0.8762, 0.8751], ["O", 0.4303, 0.3711, 0.1327], ["O", 0.5679, 0.5284, 0.6644], ["Ga", 0.4036, 0.2326, 0.0891], ["O", 0.1503, 0.5857, 0.9835], ["Ga", 0.3282, 0.3144, 0.8603], ["O", 0.0294, 0.1592, 0.8161], ["Ga", 0.6906, 0.4453, 0.7401], ["O", 0.2762, 0.1562, 0.1502], ["O", 0.4019, 0.2125, 0.9393], ["O", 0.9753, 0.5438, 0.8556], ["Si", 0.9549, 0.8063, 0.9442], ["O", 0.1945, 0.0675, 0.9077], ["Ga", 0.6814, 0.2847, 0.3109], ["O", 0.8858, 0.7414, 0.3901], ["Ga", 0.3682, 0.67, 0.4305], ["Ga", 0.6532, 0.1028, 0.1471], ["Ga", 0.5794, 0.8499, 0.0219], ["Ga", 0.9417, 0.8367, 0.4871], ["Si", 0.8148, 0.0061, 0.9741], ["O", 0.9747, 0.9921, 0.4496], ["Si", 0.9079, 0.117, 0.7727], ["Si", 0.9247, 0.3904, 0.3947], ["O", 0.0185, 0.3236, 0.4603], ["Ga", 0.8968, 0.1972, 0.1526], ["Si", 0.4556, 0.8688, 0.2656], ["O", 0.9081, 0.5084, 0.4603], ["Ga", 0.2896, 0.23, 0.6128], ["O", 0.0366, 0.2837, 0.1264], ["O", 0.6108, 0.1356, 0.3081], ["Si", 0.4598, 0.8254, 0.6058], ["O", 0.9653, 0.4831, 0.067], ["O", 0.9612, 0.6952, 0.0133], ["O", 0.6216, 0.7267, 0.9513], ["O", 0.9763, 0.1468, 0.2654], ["Si", 0.1557, 0.1125, 0.7934], ["Ga", 0.1888, 0.7507, 0.5858], ["O", 0.4248, 0.1779, 0.5818], ["O", 0.7302, 0.615, 0.5395], ["O", 0.4915, 0.9336, 0.9308], ["O", 0.4434, 0.8182, 0.7364], ["Si", 0.0348, 0.4206, 0.1571], ["Si", 0.1962, 0.9409, 0.9543], ["O", 0.6842, 0.5566, 0.3423], ["O", 0.4622, 0.5524, 0.4268], ["O", 0.8254, 0.221, 0.7729], ["O", 0.1565, 0.1627, 0.5284], ["O", 0.3518, 0.5631, 0.0702], ["O", 0.7407, 0.7456, 0.1977], ["O", 0.4319, 0.0388, 0.7798], ["Ga", 0.78, 0.013, 0.5841], ["Si", 0.4097, 0.9104, 0.8264], ["O", 0.6811, 0.7226, 0.7198], ["O", 0.8308, 0.8671, 0.5986], ["O", 0.6672, 0.0992, 0.6662], ["O", 0.5218, 0.9422, 0.5746], ["O", 0.1565, 0.0236, 0.6943], ["O", 0.4742, 0.5873, 0.8445], ["O", 0.7465, 0.2359, 0.1703], ["Si", 0.6592, 0.0145, 0.3445], ["Si", 0.5911, 0.5968, 0.9181], ["O", 0.3714, 0.9746, 0.2481], ["O", 0.6241, 0.3066, 0.7398], ["Si", 0.5523, 0.5091, 0.3338], ["O", 0.5632, 0.5192, 0.0218], ["Ga", 0.0428, 0.5911, 0.7307], ["O", 0.7339, 0.0228, 0.4489], ["O", 0.2441, 0.3535, 0.5326], ["O", 0.2408, 0.2221, 0.76], ["O", 0.6451, 0.1424, 0.8768], ["O", 0.3863, 0.767, 0.322], ["O", 0.3493, 0.5702, 0.6593], ["O", 0.684, 0.9875, 0.0257], ["O", 0.5635, 0.3732, 0.3303], ["O", 0.9141, 0.7906, 0.8246], ["Ga", 0.8315, 0.7621, 0.709], ["Si", 0.6886, 0.1971, 0.7661], ["Ga", 0.0059, 0.0026, 0.305], ["Si", 0.0112, 0.5738, 0.9757], ["O", 0.5169, 0.1254, 0.0831], ["O", 0.1674, 0.4621, 0.1519], ["O", 0.5104, 0.8404, 0.1493], ["Ga", 0.7677, 0.6799, 0.3209], ["Si", 0.8442, 0.5485, 0.5697], ["O", 0.8588, 0.8824, 0.0134], ["Ga", 0.5024, 0.0745, 0.6434], ["O", 0.248, 0.3884, 0.9621], ["O", 0.0937, 0.4737, 0.6524], ["Ga", 0.8278, 0.8675, 0.1763], ["O", 0.8092, 0.4465, 0.6461], ["O", 0.8442, 0.0168, 0.8457], ["O", 0.9749, 0.4284, 0.2755], ["Ga", 0.0729, 0.0223, 0.5699], ["Si", 0.2673, 0.0203, 0.1856], ["O", 0.2409, 0.9481, 0.0764], ["Ga", 0.2271, 0.5071, 0.5869], ["O", 0.5035, 0.5574, 0.2237], ["O", 0.4035, 0.3887, 0.7542], ["Si", 0.4634, 0.5014, 0.1122], ["O", 0.0878, 0.8567, 0.5428], ["O", 0.5374, 0.7232, 0.5611], ["O", 0.9183, 0.647, 0.6391], ["O", 0.5574, 0.919, 0.3445], ["Si", 0.4398, 0.519, 0.7345], ["O", 0.9204, 0.0699, 0.6469], ["O", 0.7395, 0.9945, 0.2306], ["O", 0.2227, 0.624, 0.4867], ["Ga", 0.1313, 0.2, 0.2267], ["O", 0.0721, 0.8817, 0.9489], ["Si", 0.1466, 0.2807, 0.4587], ["Ga", 0.5072, 0.0981, 0.9274], ["O", 0.3398, 0.7998, 0.546], ["O", 0.1594, 0.0388, 0.2685], ["O", 0.9709, 0.894, 0.2114], ["Si", 0.2335, 0.4995, 0.038], ["O", 0.8819, 0.1051, 0.0361], ["O", 0.6958, 0.5366, 0.8559], ["O", 0.8104, 0.3128, 0.384], ["O", 0.1449, 0.7087, 0.717], ["Si", 0.6278, 0.6504, 0.621]]}, "run_times": ["r²SCAN and HSE06 on the channel's crystal in our DFT code (8 atoms): 279 s on 16 vCPUs (AMD EPYC).", "melt, quench and vibrations of the glass with PET-MAD, 6 runs (121 atoms): 2,472 to 2,570 s each on 4 vCPUs (AMD EPYC).", "r²SCAN relaxation of the glass in our DFT code, 6 runs (121 atoms): 271 to 536 s each on 16 vCPUs (AMD EPYC, Intel Xeon).", "levels of the glass in our DFT code, once with HSE06 and twice with dielectric-dependent PBE0, 6 runs (121 atoms): 306 to 722 s each on 16 vCPUs (AMD EPYC).", "melt and quench of the insulator on the channel with PET-MAD, 10 runs (265 atoms): 557 to 1,673 s each on 16 vCPUs (AMD EPYC, Intel Xeon).", "r²SCAN relaxation of the stack in our DFT code, 10 runs (265 atoms): 270 to 821 s each on 16 vCPUs (AMD EPYC, Intel Xeon)."]}